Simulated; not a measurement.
{"formula": "K4Na2Pd(HIO6)2·8H2O", "space_group": "P-1", "property": "effective masses", "method": {"name": "r²SCAN without spin–orbit coupling or phonons, as the bare bands' conductivity masses, averaged over each edge's carriers at 300 K", "program": "The DFT code and BoltzTraP2 26.3.1"}, "notes": ["A carrier's mass is the harmonic mean over directions.", "The distance to the next band is the least at one k-point, among the states within 0.1 eV of the edge.", "A density-of-states mass gives the effective density of states at 300 K, and can lie under the conductivity mass where a band isn't parabolic.", "Spin–orbit coupling on its heavy atoms can change the masses markedly.", "Values are capped at 50 mₑ. A heavier mass is only rough, and the interpolation's noise can make it far too light.", "Coordinates of k are in the reciprocal axes of the conventional cell.", "The remaining notes are on the crystal's structure and ground state.", "In our tests on compounds of Rh, Ir, Pd, Pt or Au with oxygen or a halogen, the gap in r²SCAN was typically 30 to 50% narrower than HSE06's, which may itself be too wide."], "caution": "Some of these results are doubtful; see the notes after them.", "structure": {"cell": {"a": 6.726, "b": 7.205, "c": 10.805, "alpha": 93.33, "beta": 103.29, "gamma": 94.96}, "sites": [["K", "2i", 0.3939, 0.6644, 0.3912], ["K", "2i", 0.4146, 0.6798, 0.8636], ["Na", "2i", 0.2075, 0.1755, 0.7663], ["Pd", "1a", 0, 0, 0], ["H", "2i", 0.0383, 0.4713, 0.8806], ["H", "2i", 0.1209, 0.5114, 0.6293], ["H", "2i", 0.1422, 0.3534, 0.5314], ["H", "2i", 0.149, 0.3842, 1.004], ["H", "2i", 0.1909, 0.9855, 0.4309], ["H", "2i", 0.1773, 0.8739, 0.6112], ["H", "2i", 0.321, 0.639, 0.1362], ["H", "2i", 0.3553, 0.8572, 0.1401], ["H", "2i", 0.4136, 0.8937, 0.6216], ["I", "2i", 0.1556, 0.2027, 0.2588], ["O", "2i", 0.0144, 0.2966, 0.3727], ["O", "2i", 0.1022, 0.8941, 0.8537], ["O", "2i", 0.1413, 0.9577, 0.3382], ["O", "2i", 0.1587, 0.4043, 0.9167], ["O", "2i", 0.1707, 0.4223, 0.1774], ["O", "2i", 0.2021, 0.4063, 0.6197], ["O", "2i", 0.2635, 0.0712, 0.1316], ["O", "2i", 0.2914, 0.9646, 0.6024], ["O", "2i", 0.4125, 0.2639, 0.3622], ["O", "2i", 0.4259, 0.7422, 0.1393]], "relaxed_in": "r²SCAN", "starting_structure": "a measured one from the Crystallography Open Database"}, "values": {"electron_mass_mₑ": 0.99, "electron_masses_by_direction_mₑ": {"at 15° from a": 0.89, "at 11° from b": 0.94, "at 12° from the normal to the ab plane": 1.2}, "electron_density_of_states_mass_mₑ": 0.95, "effective_density_of_conduction_states_at_300_K_per_cm3": 2.3e+19, "conduction_bottom_at": "Γ", "distance_to_the_next_conduction_band_eV": 0.28, "hole_mass_mₑ": "over 50", "hole_masses_by_direction_mₑ": {"at 19° from a": "over 50", "at 19° from the normal to the ab plane": "over 50", "normal to the ac plane": "over 50"}, "hole_density_of_states_mass_mₑ": 22, "effective_density_of_valence_states_at_300_K_per_cm3": 2.6e+21, "valence_top_at": "zone-boundary point k = (0.5, 0, −0.5)", "distance_to_the_next_valence_band_eV": 0.09}, "ground_state": {"method": "r²SCAN", "program": "dft", "energy_above_hull_meV_per_atom": 0, "magnetic_order": "none"}, "notes_on_the_results": {"notes": ["Holes, whose edge lies at the zone-boundary point k = (0.5, 0, −0.5): 130 mₑ at 19° from a, 220 at 19° from the normal to the ab plane and 1700 normal to the ac plane, with a harmonic mean of 230. Their density-of-states mass, with all bands and valleys, is 22.1 mₑ. At the edge's own wavevector, the next band lies 0.13 eV lower. Among the states within 0.1 eV of the edge, that vertical distance falls to about 0.09 eV."], "on_the_method": {"known_error": "We have no test on bands as narrow as its holes', whose masses depend strongly on the functional, and whose real carriers often hop as small polarons."}}, "run_times": {"this_property": ["r²SCAN single point with band energies, 5 runs (47 atoms, 24 k-points): from 20 s (bands at 58 k-points) to 62 s (bands at 320 k-points) on 16 vCPUs (AMD EPYC), summing to 3.6 min.", "BoltzTraP2, band interpolation and Boltzmann transport (47 atoms, 6 bands, 403 irreducible k-points): 5 s on 4 vCPUs (AMD EPYC).", "Together these used 58 vCPU-minutes."]}}